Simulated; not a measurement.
{"formula": "AuCr(SO4)2", "space_group": "C2/m", "property": "lattice thermal conductivity", "of": {"temperature_K": 300}, "method": {"name": "harmonic phonons by finite displacements in r²SCAN+U", "program": "Our DFT code for the forces and phonopy 4.13 for the interpolation, with our own scripts for the force constants and sums", "known_error": "In our tests of r²SCAN, 11 of 136 crystals with a measured structure had an imaginary mode, and in 7 crystals whose lowest mode was at 20i to 73i cm⁻¹, VASP's lay within 9 cm⁻¹ of it."}, "notes": ["Its magnetic state has less symmetry than its space group, as has any distortion that comes with it, which can split modes, and where it makes two kinds of one named point, the softer is listed.", "Wavevectors q are in the reciprocal axes of the conventional cell.", "The values leave out spin–orbit coupling.", "The remaining notes are on the crystal's structure and ground state.", "In our tests on oxides, the gap in r²SCAN with a U missed measured ones by 0.5 eV on average, and was about as often too wide as too narrow.", "With spin–orbit coupling a gap in r²SCAN+U is usually too narrow, so it needn't be nearer the real one than the gap without.", "r²SCAN+U can choose the wrong magnetic order, or give one to a crystal that really has none."], "structure": {"cell": {"a": 8.336, "b": 5.16, "c": 8.031, "beta": 100.57}, "sites": [["Au", "2a", 0, 0, 0], ["Cr", "2c", 0, 0, 0.5], ["S", "4i", 0.3206, 0, 0.3039], ["O", "4i", 0.2138, 0, 0.4304], ["O", "4i", 0.2352, 0, 0.127], ["O", "8j", 0.0736, 0.2673, 0.6729]], "relaxed_in": "r²SCAN+U (U = 1 eV on Cr)", "starting_structure": "a calculated one from the Alexandria database"}, "values": {"conductivity_W_per_m_K": null}, "ground_state": {"method": "r²SCAN+U", "program": "our DFT code", "energy_above_hull_meV_per_atom": 63, "magnetic_order": "antiferromagnetic"}, "notes_on_the_results": {"notes": ["No conductivity was calculated, since the Boltzmann equation needs every phonon to be real.", "There are imaginary modes at 8 of the 8 wavevectors that were calculated. The lowest calculated mode is 93i cm⁻¹ at the zone-boundary point q = (1, 0, 0). It has 98% of its kinetic energy on O. O moves furthest. So the crystal would distort at 0 K, unless zero-point motion prevents it. Heat can make such a structure stable, which harmonic phonons can't show."]}, "run_times": {"this_property": ["Our DFT code, r²SCAN+U single point, 178 runs (spin-polarised): from 11 s (24 atoms, 72 k-points) to 1.9 min (48 atoms, 36 k-points) on 16 vCPUs, summing to 2.3 h.", "Our DFT code, PBEsol+U single point, 2 runs (24 atoms, spin-polarised): 10 s (32 k-points) and 20 s (128 k-points) on 16 vCPUs.", "Our DFT code, PBEsol+U relaxation, 2 runs (24 atoms, spin-polarised): 14 s (36 k-points, 2 steps) and 20 s (32 k-points, 13 steps) on 16 vCPUs (Intel Xeon).", "Our DFT code, PBEsol+U single point with band energies, 2 runs (24 atoms, 128 k-points, spin-polarised): 22 s (bands at 38 k-points) and 52 s (bands at 137 k-points) on 16 vCPUs (Intel Xeon).", "Our DFT code, PBEsol+U DFPT permittivity and Born charges with their ground state (24 atoms, 54 k-points, further k-points of its own for the field's response, spin-polarised): 60 s on 16 vCPUs (AMD EPYC).", "phonopy, phonon spectrum and thermal properties from given force constants (12 atoms): 7 s on 4 vCPUs (AMD EPYC).", "phonopy, phonon density of states from given force constants (12 atoms): 4 s on 4 vCPUs (AMD EPYC).", "Together these used 38 vCPU-hours."]}}